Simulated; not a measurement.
{"formula": "Ba5Sb2OS", "space_group": "P4/mmm", "property": "Bader charges", "method": {"name": "r²SCAN+rVV10, with Bader's analysis of the density", "program": "our DFT code", "known_error": "In our tests on over 100 crystals, our DFT code's and VASP's mean charges of an element differed by 0.01 e in the median, and by about 0.3 e at most, in perchlorates, where our DFT code's match a calculation with all the electrons."}, "notes": ["Sites are numbered by element in the order of the structure's list, and are given only where an element's atoms differ by 0.05 e or more.", "A Bader charge is not an oxidation state: in a salt it's usually smaller, and in an alloy it also counts how the atoms share the space.", "Our own script averages the atoms' charges, and gives any maximum of the density on a bond between two like atoms of a non-metal or metalloid to those atoms.", "The values leave out spin–orbit coupling.", "The remaining notes are on the crystal's structure and ground state.", "Without spin–orbit coupling, a narrow gap in r²SCAN+rVV10 of a compound of Sb, Te, Hg or Tl can be too wide as well as too narrow.", "With spin–orbit coupling a gap in r²SCAN+rVV10 is usually too narrow, so it needn't be nearer the real one than the gap without."], "values": {"mean_charges_e": {"Ba": 1.35, "Sb": -1.89, "O": -1.48, "S": -1.51}, "charges_of_unlike_sites_e": {"Ba1": 1.47, "Ba2": 1.29, "Ba3": 1.35}, "mean_basin_volumes_Å3": {"Ba": 29.4, "Sb": 57.1, "O": 16.3, "S": 47.4}}, "structure": {"cell": {"a": 5.138, "c": 12.299}, "sites": [["Ba", "1a", 0, 0, 0], ["Ba", "2e", 0, 0.5, 0.5], ["Ba", "2h", 0.5, 0.5, 0.2454], ["Sb", "2g", 0, 0, 0.2904], ["O", "1d", 0.5, 0.5, 0.5], ["S", "1c", 0.5, 0.5, 0]], "relaxed_in": "r²SCAN+rVV10", "starting_structure": "a calculated one from the Alexandria database"}, "ground_state": {"method": "r²SCAN+rVV10", "program": "our DFT code", "energy_above_hull_meV_per_atom": 69, "magnetic_order": "none"}, "run_times": {"this_property": ["Our DFT code, r²SCAN+rVV10 single point with Bader charges (9 atoms, 150 k-points): 26 s on 4 vCPUs (AMD EPYC)."]}}